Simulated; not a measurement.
{"series": "Scattering at the faces of Cu (fcc), with about 4 O atoms on each nm², laid at random and annealed", "what_changes": "the face", "about": "These values are gathered from the members' own records, and the series may have further members that aren't given here. A pair of members is compared in the methods that have both. The methods disagree on it if two put it in opposite orders, each by more than any stated margin, and it's otherwise too close to tell if one is within that margin. Signs are counted likewise. A percentage is null where the mean size is within the margin. Agreement between methods doesn't show that they're right.", "quantities": [{"quantity": "drift_lost", "methods_and_checks": ["Plane-wave PAW DFT in the DFT code gave the probabilities with which the face reflects each Bloch state at the Fermi level of a half-infinite crystal into each other one. Boltzmann's equation then gave what that costs a current along the face, with the crystal's own band velocities and one mean free path for all states. Nothing is fitted. Structures were relaxed in r²SCAN (with rVV10 under a sheet), in cells about 1 nm wide, but for steps and ordered layers. A learned potential first relaxed any defects and roughness, and annealed or melted any cover that was laid at random, which may have ordered. All methods share those structures. Faces and their endings were chosen by their geometry, and not by their energies. drift_lost is 0 for a face that keeps every electron's velocity along it, and 1 for a diffuse one, and it passes 1 where electrons are turned back. One minus it is the specularity that gives a thick film the same resistivity under Fuchs' boundary condition on this crystal's own Fermi surface. That isn't the one that the free-electron formula would fit, nor the share that keeps its wavevector. The added resistivity times the thickness is for one such face on a film that is much thicker than the mean free path, and doesn't depend on that path. Both are means over the current's directions in the face, unless one is named. A point defect's cross-section is the rise in drift_lost over the flat bare face's, times the area for each defect. The atoms are frozen. Left out are roughness on scales beyond the cell, any conduction by surface states or by a covering layer itself, collisions while an electron lingers at the face, and a thin film's own quantised bands. This method missed its lab check. The main method differed from 14 measured rises in resistivity of thin single-crystal films, of 6 elemental metals, by a factor of 1.8 on average (all too low), with a guessed roughness or cover and the other face diffuse. In the one magnet it was over fourfold too low. It differed from 12 measured effects of covering or roughening a face by a factor of 2.0 on average, and on differences between one metal's covers did hardly better than predicting none. Nearly all of those measurements are from one laboratory. No compound has a firm check. Earlier calculations of scattering at faces missed too. For adsorbates in eight small cells, a cutoff of 570 eV, a thicker slab and a denser self-consistent mesh each moved drift_lost by at most 1.5%, four times the summed k-points by at most 3% (but one bare face's by 7%), and a deeper and finer relaxation by at most 6%. Cells 1.5 times as wide moved it by at most 3% for four rough faces and by +13% for an oxidised one, and raised four lone adsorbates' cross-sections by 0 to 23%. A smearing of 0.2 eV can itself change a face's reflections. Quantum wave packets, in tight-binding models fitted to DFT, were run on wide unrelaxed films 4 to 10 nm thick, with a lifetime of 15 fs. Their rise over the bulk's resistivity was the following multiple of this model's for the same finite film: 1.07 to 1.4 for rough Cu(111) and Cu(100), 1.4 to 1.6 for rough Rh(111), 1.6 to 2.4 for rough Mo(100), 0.8 to 0.9 for flat Cu(111), 1.2 to 1.3 for flat Rh(111), and 1.6 to 1.9 for flat Mo(100). On flat Cu(100) they gave a rise of 2 to 4%, where this model gives under 0.5%."], "members": [{"member": "Cu(111)", "note": "Its two samples' drift_lost differs by 0.06.", "r²SCAN": 0.753, "PBEsol": 0.758, "LAK": 0.755}, {"member": "Cu(100)", "note": "The two samples have the same energy within 5 meV, and are probably one ordered structure, so their mean isn't one over disorder.", "r²SCAN": 0.684, "PBEsol": 0.674, "LAK": 0.691}, {"member": "Cu(110)", "note": "Its two samples' drift_lost differs by 0.19.", "r²SCAN": 0.626, "PBEsol": 0.625, "LAK": 0.628}], "agreement": {"margin": 0.02, "all methods": {"on_each_member's_sign": {"agree": 3, "disagree": 0}, "on_each_pair's_order": {"agree": 3, "disagree": 0}}, "PBEsol against r²SCAN": {"on_each_member's_sign": {"agree": 3, "disagree": 0}, "on_each_pair's_order": {"agree": 3, "disagree": 0}, "mean_difference": -0.002, "mean_absolute_difference_as_percent_of_the_mean_size": 0.8, "mean_absolute_difference_in_changes_between_members_as_percent_of_their_mean_size": 11.8}, "LAK against r²SCAN": {"on_each_member's_sign": {"agree": 3, "disagree": 0}, "on_each_pair's_order": {"agree": 3, "disagree": 0}, "mean_difference": 0.00367, "mean_absolute_difference_as_percent_of_the_mean_size": 0.5, "mean_absolute_difference_in_changes_between_members_as_percent_of_their_mean_size": 3.9}}}, {"quantity": "one face's added resistivity times the film's thickness, in µΩ cm nm", "methods_and_checks": ["Plane-wave PAW DFT in the DFT code gave the probabilities with which the face reflects each Bloch state at the Fermi level of a half-infinite crystal into each other one. Boltzmann's equation then gave what that costs a current along the face, with the crystal's own band velocities and one mean free path for all states. Nothing is fitted. Structures were relaxed in r²SCAN (with rVV10 under a sheet), in cells about 1 nm wide, but for steps and ordered layers. A learned potential first relaxed any defects and roughness, and annealed or melted any cover that was laid at random, which may have ordered. All methods share those structures. Faces and their endings were chosen by their geometry, and not by their energies. drift_lost is 0 for a face that keeps every electron's velocity along it, and 1 for a diffuse one, and it passes 1 where electrons are turned back. One minus it is the specularity that gives a thick film the same resistivity under Fuchs' boundary condition on this crystal's own Fermi surface. That isn't the one that the free-electron formula would fit, nor the share that keeps its wavevector. The added resistivity times the thickness is for one such face on a film that is much thicker than the mean free path, and doesn't depend on that path. Both are means over the current's directions in the face, unless one is named. A point defect's cross-section is the rise in drift_lost over the flat bare face's, times the area for each defect. The atoms are frozen. Left out are roughness on scales beyond the cell, any conduction by surface states or by a covering layer itself, collisions while an electron lingers at the face, and a thin film's own quantised bands. This method missed its lab check. The main method differed from 14 measured rises in resistivity of thin single-crystal films, of 6 elemental metals, by a factor of 1.8 on average (all too low), with a guessed roughness or cover and the other face diffuse. In the one magnet it was over fourfold too low. It differed from 12 measured effects of covering or roughening a face by a factor of 2.0 on average, and on differences between one metal's covers did hardly better than predicting none. Nearly all of those measurements are from one laboratory. No compound has a firm check. Earlier calculations of scattering at faces missed too. For adsorbates in eight small cells, a cutoff of 570 eV, a thicker slab and a denser self-consistent mesh each moved drift_lost by at most 1.5%, four times the summed k-points by at most 3% (but one bare face's by 7%), and a deeper and finer relaxation by at most 6%. Cells 1.5 times as wide moved it by at most 3% for four rough faces and by +13% for an oxidised one, and raised four lone adsorbates' cross-sections by 0 to 23%. A smearing of 0.2 eV can itself change a face's reflections. Quantum wave packets, in tight-binding models fitted to DFT, were run on wide unrelaxed films 4 to 10 nm thick, with a lifetime of 15 fs. Their rise over the bulk's resistivity was the following multiple of this model's for the same finite film: 1.07 to 1.4 for rough Cu(111) and Cu(100), 1.4 to 1.6 for rough Rh(111), 1.6 to 2.4 for rough Mo(100), 0.8 to 0.9 for flat Cu(111), 1.2 to 1.3 for flat Rh(111), and 1.6 to 1.9 for flat Mo(100). On flat Cu(100) they gave a rise of 2 to 4%, where this model gives under 0.5%."], "members": [{"member": "Cu(111)", "note": "Its two samples' drift_lost differs by 0.06.", "r²SCAN": 8.78, "PBEsol": 8.76, "LAK": 8.86}, {"member": "Cu(100)", "note": "The two samples have the same energy within 5 meV, and are probably one ordered structure, so their mean isn't one over disorder.", "r²SCAN": 7.81, "PBEsol": 7.73, "LAK": 7.88}, {"member": "Cu(110)", "note": "Its two samples' drift_lost differs by 0.19.", "r²SCAN": 8.24, "PBEsol": 8.19, "LAK": 8.28}], "agreement": {"margin": 0.3, "all methods": {"on_each_member's_sign": {"agree": 3, "disagree": 0}, "on_each_pair's_order": {"agree": 3, "disagree": 0}}, "PBEsol against r²SCAN": {"on_each_member's_sign": {"agree": 3, "disagree": 0}, "on_each_pair's_order": {"agree": 3, "disagree": 0}, "mean_difference": -0.05, "mean_absolute_difference_as_percent_of_the_mean_size": 0.6, "mean_absolute_difference_in_changes_between_members_as_percent_of_their_mean_size": 6.2}, "LAK against r²SCAN": {"on_each_member's_sign": {"agree": 3, "disagree": 0}, "on_each_pair's_order": {"agree": 3, "disagree": 0}, "mean_difference": 0.0633, "mean_absolute_difference_as_percent_of_the_mean_size": 0.8, "mean_absolute_difference_in_changes_between_members_as_percent_of_their_mean_size": 4.1}}}]}